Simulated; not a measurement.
{"formula": "GdPdSi", "space_group": "Pmmn", "property": "Mössbauer parameters", "of": {"nucleus": "155Gd"}, "method": {"name": "r²SCAN", "program": "dft", "known_error": "In our tests its isomer shifts missed 17 measured ones by 0.02 mm/s on average, of a range of 0.7."}, "notes": ["The parameters are for atoms at rest. Velocities are for the γ ray of 86.5 keV. The coupling is eQVzz, for the ground level's tabulated quadrupole moment Q of +1270 mb (Stone, IAEA, INDC(NDS)-0833, 2021). A site's number counts its element's sites in the structure's order.", "The isomer shift is against a source in SmPd₃, from the density at the nucleus by a straight line that is fitted to the measured shifts of 17 sites. Thirteen of those sites are in closely related silicides, and none is in an oxide. In our tests on three metals, Vzz was 0.4 to 1.6 times the measured one.", "Spin–orbit coupling is left out, which can move the gradients at and beside Gd. In our tests it moved some heavy elements' by next to nothing, and Bi's in Bi₂Se₃ by over half.", "The gradients are those of the magnetic state, whose order, uneven filling of the orbitals or slight distortion can give a site a gradient or an asymmetry that the structure's symmetry forbids.", "Where the asymmetry is near 1, the signs and Vzz's axis say little.", "The remaining notes are on the crystal's structure and ground state.", "r²SCAN can choose the wrong magnetic order in a metal."], "caution": "The crystal's structure or ground state is in some doubt; see the notes after the results.", "structure": {"origin_choice": 2, "cell": {"a": 4.348, "b": 14.148, "c": 7.464}, "sites": [["Gd", "2a", 0.25, 0.25, 0.1991], ["Gd", "2b", 0.25, 0.75, 0.2077], ["Gd", "4e", 0.25, 0.0025, 0.2904], ["Pd", "4e", 0.25, 0.1416, 0.5764], ["Pd", "4e", 0.25, 0.5945, 0.9185], ["Si", "4e", 0.25, 0.1032, 0.9078], ["Si", "4e", 0.25, 0.6588, 0.5901]], "relaxed_in": "r²SCAN", "starting_structure": "a calculated one from the Open Quantum Materials Database"}, "values": {"sites": {"Gd1": {"isomer_shift_mm_per_s": 0.45, "quadrupole_coupling_mm_per_s": 1.14, "Vzz_1e21_V_per_m2": 2.58, "asymmetry": 0.55, "Vzz_axis": "along a"}, "Gd2": {"isomer_shift_mm_per_s": 0.42, "quadrupole_coupling_mm_per_s": 2.12, "Vzz_1e21_V_per_m2": 4.81, "asymmetry": 0.96, "Vzz_axis": "along c"}, "Gd3": {"isomer_shift_mm_per_s": 0.4, "quadrupole_coupling_mm_per_s": 2.48, "Vzz_1e21_V_per_m2": 5.63, "asymmetry": 0.15, "Vzz_axis": "at 56° to its shortest bond (to Pd)"}}, "mean_isomer_shift_mm_per_s": 0.42}, "ground_state": {"method": "r²SCAN", "program": "dft", "energy_above_hull_meV_per_atom": 0, "magnetic_order": "antiferromagnetic", "kind_of_order_is_decided_in_this_method": false}, "notes_on_the_results": {"notes": ["No hyperfine field is given, since in our tests at Eu and Gd its contact part was 3 to 8 times the whole measured field.", "The remaining notes are on the crystal's structure and ground state.", "The magnetic order is undecided, since the lowest states are too close to rank with confidence."]}, "run_times": {"this_property": ["r²SCAN single point with electric field gradients, 2 runs (24 atoms, spin-polarised): 4.8 min (210 k-points) and 8.2 min (448 k-points) on 16 vCPUs (AMD EPYC)."]}}